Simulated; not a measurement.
{"formula": "CsCoF3", "space_group": "C2/m", "property": "magnetic ordering temperature, exchange couplings and magnons", "method": {"name": "r²SCAN+U (U = 2.3 eV on Co) fit to collinear orders' energies, with a classical Monte Carlo", "program": "The DFT code and UppASD 6.0.2", "known_error": "On oxides and fluorides with a U it was mostly too low, and came within a quarter of the measured ordering temperature for 7 of 9 in our first test but only 1 of 11 in a second, where it gave 0.1 to 2 times the measured one, and it was far too high for a ferromagnetic iodide."}, "notes": ["The couplings are from the energies of collinear orders, with the relaxed crystal held. 13 runs were made, in cells of up to 60 atoms. The k-meshes have 12 to 24 points.", "The magnons are from linear spin-wave theory without anisotropy.", "The Curie–Weiss temperature is much rougher than an ordering temperature, and can have the wrong sign where couplings compete.", "A coupling's neighbours are the number of such pairs that an atom of its first site has, on average.", "With the same couplings, quantum spins S would have mean-field and Curie–Weiss temperatures (S + 1)/S times as large as these classical ones.", "With a U the couplings and magnons may still be too strong. Classical spins order too low, which can hide that in the temperature.", "An element's sites are numbered as they come in the structure.", "The remaining notes are on the crystal's structure and ground state.", "In our tests on five chlorides and bromides, the gap in r²SCAN with a U was up to 1.5 eV too narrow. We have tested no fluoride, whose gap may be several eV too narrow.", "r²SCAN+U can choose the wrong magnetic order, or give one to a crystal that really has none.", "With a U, an order of the d orbitals can distort a crystal far more than it really does."], "structure": {"cell": {"a": 10.745, "b": 6.199, "c": 8.303, "beta": 115.33}, "sites": [["Cs", "2a", 0, 0, 0], ["Cs", "4i", 0.2129, 0, 0.64], ["Co", "2d", 0, 0.5, 0.5], ["Co", "4i", 0.3774, 0, 0.1335], ["F", "2b", 0, 0.5, 0], ["F", "4e", 0.25, 0.25, 0], ["F", "4i", 0.2964, 0, 0.3203], ["F", "8j", 0.0114, 0.2841, 0.3215]], "relaxed_in": "r²SCAN+U (U = 2.3 eV on Co)", "starting_structure": "a measured one from the Crystallography Open Database"}, "values": {"neel_temperature_K": 55, "mean_field_temperature_K": 97, "curie_weiss_temperature_K": -25, "model_keeps_the_order": true, "magnon_bandwidth_meV": 21, "fastest_magnon_speed_km_per_s": 2.9, "mean_spins_with_what_they_induce_μB": {"Co1": 3.0, "Co2": 3.0}, "chief_couplings": [{"pair": "Co1–Co2", "distance_Å": 2.75, "neighbours": 2, "spins": "parallel", "J_meV": 6.23}, {"pair": "Co2–Co2", "distance_Å": 4.1, "neighbours": 3, "spins": "opposed", "J_meV": -7.35}]}, "measured": ["Measured on CsCoF3 (R-3m): Curie-Weiss temperature -62 K.", "Measured on CsCoF3 (9L, R-3m): Néel temperature 8 K.", "Measured on CsCoF3 (R-3m): Néel temperature 8 K."], "ground_state": {"method": "r²SCAN+U", "program": "dft", "energy_above_hull_meV_per_atom": 0, "magnetic_order": "antiferromagnetic"}, "notes_on_the_results": {"notes": ["They are fitted to E = −Σ J e·e over pairs of unit vectors, so a positive J favours parallel spins. There are 7 couplings, out to 6.2 Å, which take in those of longer bonds. Of the couplings, 4 are too small to tell from none, and taken as none. The fit misses the energies by 0.04 meV per spin, where those energies span 23 meV per spin.", "All of one atom's couplings add up to: Co1 +12.5, Co2 +28.3 meV. In such a sum each counts as positive where it favours this order. In the model, parallel spins lie 15 meV per spin above this order, with the structure held.", "In the model this order is stable against every small turn, so no spiral, canting or other order lies lower.", "The remaining notes are on the crystal's structure and ground state.", "The crystal's structure is within 0.1 Å of space group R-3m.", "The crystal's relaxation began in space group R-3m with 15 atoms in the primitive cell, and didn't keep that symmetry."]}, "run_times": {"this_property": ["r²SCAN+U single point, 13 runs (spin-polarised): from 12 s (30 atoms, 24 k-points) to 38 s (60 atoms, 12 k-points) on 16 vCPUs (AMD EPYC), summing to 5.3 min.", "UppASD, classical Heisenberg Monte Carlo temperature scan with the model's ground state and spin waves (6 spins and 10 couplings per cell, supercells of some thousands of spins): 18 s on 16 vCPUs (AMD EPYC).", "Together these used 90 vCPU-minutes."]}}